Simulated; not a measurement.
{"formula": "CaMgSi2O6", "space_group": "C2/c", "property": "relaxed structure and ground state", "method": {"name": "r²SCAN", "program": "VASP 6.6.1", "in_general": "The crystal is relaxed with density functional theory in VASP, a plane-wave PAW code, using r²SCAN, a meta-GGA functional, with spin. DFT starts from a learned potential's guess (PET-MAD or PET-OMat) where that lies near the starting structure, and from the starting structure too where the guess goes far. A few collinear magnetic orders are tried wherever a moment survives, and the relaxation keeps the starting symmetry unless such an order lowers it. All this is at 0 K, for perfectly ordered crystals, without zero-point energy, spin–orbit coupling, a Hubbard U or long-range dispersion forces. VASP gives the energies, forces and stresses, and our own optimiser moves the atoms and the cell, with the stress corrected for the finite cutoff."}, "values": {"volume_Å3_per_atom": 10.95, "density_g_per_cm3": 3.28, "formation_energy_eV_per_atom": -3.199, "cohesive_energy_eV_per_atom": 6.2, "band_gap_eV": 5.98, "least_direct_gap_eV": 5.98, "magnetic_order": "none"}, "structure": {"cell": {"a": 9.75, "b": 8.896, "c": 5.254, "beta": 105.94}, "sites": [["Ca", "4e", 0, 0.1992, 0.25], ["Mg", "4e", 0, 0.5912, 0.25], ["Si", "8f", 0.2137, 0.0936, 0.7697], ["O", "8f", 0.1155, 0.4124, 0.1421], ["O", "8f", 0.1382, 0.2507, 0.6795], ["O", "8f", 0.1493, 0.0181, 0.0042]], "relaxed_in": "r²SCAN", "starting_structure": "a measured one from the Crystallography Open Database", "before_relaxation": {"space_group": "C2/c", "cell": {"a": 9.74, "b": 8.917, "c": 5.25, "beta": 105.87}, "sites": [["Ca", "4e", 0, 0.1985, 0.25], ["Mg", "4e", 0, 0.5919, 0.25], ["Si", "8f", 0.2138, 0.0932, 0.7706], ["O", "8f", 0.1155, 0.4131, 0.1419], ["O", "8f", 0.1391, 0.2502, 0.6822], ["O", "8f", 0.1493, 0.0174, 0.0046]]}}, "measured": ["Measured at an unlisted temperature: a = 9.740 Å, b = 8.917 Å, c = 5.250 Å and β = 105.87° (Thompson and Downs, American Mineralogist, 2007; COD 1000007). The relaxed volume is 0.1% smaller. In the measured cell, the relaxed fractional coordinates put every atom within 0.02 Å of its measured place."], "notes_on_the_results": {"notes": ["Relaxed CaMgSi₂O₆: space group C2/c, 20 atoms in the primitive cell, 10.95 Å³ per atom, 3.28 g/cm³", "Neighbours: Ca has 8 O at 2.33 to 2.72 Å. Mg has 6 O (2 at 2.05, 2 at 2.06 and 2 at 2.11 Å) [MgO₆ octahedron, angles 82 to 94°]. Si has 4 O at 1.59 to 1.69 Å [SiO₄ tetrahedron, angles 104 to 118°]. O1 has 1 Si at 1.60 Å, 2 Mg at 2.06 and 2.11 Å and 1 Ca at 2.35 Å. O2 has 1 Si at 1.59 Å, 1 Mg at 2.05 Å and 1 Ca at 2.33 Å. O3 has 2 Si at 1.67 and 1.69 Å (136° apart) and 2 Ca at 2.56 and 2.72 Å. The shortest Mg–Mg distance is 3.09 Å, Ca–Si 3.09 Å, Si–Si 3.11 Å, Mg–Si 3.21 Å and Ca–Mg 3.22 Å.", "Formation energy: −3.199 eV per atom, from fcc Ca (space group Fm-3m), hcp Mg (space group P6_3/mmc), Si (space group Fd-3m) and O₂ molecules.", "Magnetism: no moments survive from a start with parallel spins.", "Band gap (r²SCAN): 5.98 eV, direct, at Γ."]}, "run_times": {"this_calculation": ["VASP, r²SCAN single point (20 atoms, 24 k-points, spin-polarised, light settings): 6.0 min on 4 vCPUs (Intel Xeon).", "VASP, r²SCAN single point (20 atoms, 90 k-points): 2.3 min on 16 vCPUs (AMD EPYC).", "The learned potential PET-OMat, finite-difference Hessian to precondition DFT's relaxation (20 atoms): 13 s on 4 vCPUs (AMD EPYC).", "VASP, r²SCAN relaxation (20 atoms, 24 k-points, 2 steps): 1.9 min on 16 vCPUs (AMD EPYC).", "VASP, r²SCAN single point with band energies (20 atoms, 45 k-points, bands at 111 k-points): 4.9 min on 16 vCPUs (AMD EPYC).", "Together these used 2.8 vCPU-hours."]}}